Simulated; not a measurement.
{"formula": "Ba4Te2SeS", "space_group": "P2/m", "property": "orbital make-up of the electronic states", "method": {"name": "r²SCAN+rVV10, with Löwdin's projections of the states", "program": "our DFT code", "known_error": "In our tests on 61 crystals, our DFT code and VASP agreed within 0.05 eV on a centre and 1 point on a share nine times in ten, but another choice of orbitals often changes a share by 10 to 60% of itself, and typically moves a centre by 0.1 eV, or by 0.3 for an early metal's d and 0.7 for a metal's p."}, "notes": ["Our DFT code projects the states on free atoms' orbitals, made orthogonal by Löwdin's method, and our own script averages over energy, so counts and shares are approximate.", "A shell's centre is the mean energy of the middle 80% of its filled states, over all its element's atoms, and its marks are the means around their 10% and 90% points. Its count includes its share of the bonds, so a formally empty shell has one too.", "Energies are from the valence-band top, and states are counted down to −17 eV. A shell may have gaps between its marks, so its centre is a mean and needn't be a level. Weight in a distant band can pull a mark far out, and the centre too.", "The shares of the highest filled and the lowest empty state are means over any states that are degenerate with them. Those within 0.3 eV can differ, since a flatter band nearby can outweigh that state.", "The rest of the states lies in shells that aren't named, such as most elements' outer s, or in no orbital, as between the atoms. Most metals' empty p shells aren't projected on, so their neighbours' counts and shares take in part of that weight.", "The empty d shell of Ba is projected on for the shares, and not for the counts.", "The d shell of Ba is wide enough to take in part of the neighbours' states, so its weight in the filled states can be too high.", "These states are calculated without spin–orbit coupling, which would split Ba 5p, Se 4p and Te 5p.", "The remaining notes are on the crystal's structure and ground state.", "The gap in r²SCAN+rVV10 is typically 20 to 30% too narrow, by our tests.", "With spin–orbit coupling a gap in r²SCAN+rVV10 is usually too narrow, so it needn't be nearer the real one than the gap without."], "structure": {"cell": {"a": 8.259, "b": 4.767, "c": 8.297, "beta": 109.37}, "sites": [["Ba", "2m", 0.2479, 0, 0.7322], ["Ba", "2n", 0.2603, 0.5, 0.27], ["Te", "1a", 0, 0, 0], ["Te", "1e", 0.5, 0.5, 0], ["Se", "1f", 0, 0.5, 0.5], ["S", "1g", 0.5, 0, 0.5]], "relaxed_in": "r²SCAN+rVV10", "starting_structure": "a calculated one from the Alexandria database"}, "values": {"filled_shells": {"Ba 5p": {"electrons_per_atom": 6.0, "centre_eV": -12.39, "lower_mark_eV": -12.8, "upper_mark_eV": -11.7}, "Te 5s": {"electrons_per_atom": 1.8, "centre_eV": -9.16, "lower_mark_eV": -10.3, "upper_mark_eV": -9.1}, "Te 5p": {"electrons_per_atom": 5.4, "centre_eV": -0.85, "lower_mark_eV": -1.7, "upper_mark_eV": -0.4}, "Se 4p": {"electrons_per_atom": 5.5, "centre_eV": -1.34, "lower_mark_eV": -1.9, "upper_mark_eV": -0.7}, "S 3p": {"electrons_per_atom": 5.5, "centre_eV": -1.41, "lower_mark_eV": -1.9, "upper_mark_eV": -0.9}}, "shares_within_0.3_eV_of_the_valence_band_top_percent": {"Te 5p": 74, "Ba 5d": 11, "S 3p": 6, "Se 4p": 6, "the rest": 2}, "shares_within_0.3_eV_of_the_conduction_band_bottom_percent": {"Ba 5d": 95, "Te 5p": 1, "Se 4p": 1, "the rest": 3}, "shares_of_the_highest_filled_state_percent": {"Te 5p": 75, "S 3p": 10, "Se 4p": 9, "Ba 5d": 4, "the rest": 2}, "shares_of_the_lowest_empty_state_percent": {"Ba 5d": 98, "the rest": 2}}, "ground_state": {"method": "r²SCAN+rVV10", "program": "our DFT code", "energy_above_hull_meV_per_atom": 24, "magnetic_order": "none"}, "notes_on_the_results": {"notes": ["The highest energy at which Ba 5p holds most of the states is −12.22 eV, and the next band begins 1.10 eV above that."]}, "run_times": {"this_property": ["Our DFT code, r²SCAN+rVV10 single point with density of states, 2 runs (8 atoms, 96 k-points, 588-point k-mesh for the density of states): 27 to 28 s each on 16 vCPUs (AMD EPYC).", "Of these, the runs added for the analysis of the shells (methods run: r²SCAN+rVV10) used 7.5 vCPU-minutes.", "Of these, the runs added for the analysis of the band edges (methods run: r²SCAN+rVV10) used 7.2 vCPU-minutes.", "A calculation may also rest on runs that weren't added for it."]}}